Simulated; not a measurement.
{"formula": "Mg3CdTe4", "space_group": "P-43m", "property": "phonon-limited carrier mobility", "of": {"carriers": "holes"}, "method": {"name": "Iterated Boltzmann equation with all phonons and electron–phonon matrix elements in PBEsol at the structure given, dipoles and quadrupoles included, on bands that our own script fitted to HSE06's, with spin–orbit coupling in the bands but not in the permittivities", "program": "ABINIT 10.8.3, and our DFT code for HSE06's bands", "known_error": "It leaves out defects, dopants and two-phonon scattering, and in our tests on ten mobilities it gave 0.7 to 3.2 times the measured value, and typically 1.7 times."}, "notes": ["The mobility is the ordered model's. Order can split the bands' edges, and scattering by disorder is left out, so the disordered alloy's may be several times lower.", "The remaining notes are on the crystal's structure and ground state.", "The gap in r²SCAN+rVV10 is typically 20 to 30% too narrow, by our tests.", "With spin–orbit coupling a gap in r²SCAN+rVV10 is usually too narrow, so it needn't be nearer the real one than the gap without."], "caution": "Some of these results are doubtful; see the notes after them.", "structure": {"cell": {"a": 6.458}, "sites": [["Mg", "3c", 0, 0.5, 0.5], ["Cd", "1a", 0, 0, 0], ["Te", "4e", 0.253, 0.253, 0.253]], "relaxed_in": "r²SCAN+rVV10", "starting_structure": "an ordered model of a disordered alloy, made by putting other elements into a structure from the Materials Project or the Crystallography Open Database and relaxing it with the learned potential PET-OMat"}, "values": {"drift_mobility_300K_cm2_per_V_s": 41, "weighted_mobility_300K_cm2_per_V_s": 58, "diffusion_coefficient_300K_cm2_per_s": 1.1, "momentum_relaxation_time_300K_fs": 19, "acoustic_branches_share_of_resistance_to_nearest_5_percent": 15, "conductivity_mass_300K_in_electron_masses": 0.83, "density_of_states_mass_of_all_valleys_300K_in_electron_masses": 1.3, "effective_density_of_states_300K_1e19_per_cm3": 3.6, "modelled_seebeck_coefficient_at_1e18_per_cm3_300K_microvolt_per_K": 490, "modelled_highest_power_factor_300K_microwatt_per_cm_K2": 7.5, "electronic_permittivity": 5.4, "static_permittivity": 7.9, "highest_phonon_energy_meV": 35}, "ground_state": {"method": "r²SCAN+rVV10", "program": "our DFT code", "energy_above_hull_meV_per_atom": 2, "magnetic_order": "none"}, "notes_on_the_results": {"notes": ["The holes lie in one valley at Γ. The band's next maximum is 0.45 eV further from the gap, in one valley at R. The band nearest the gap holds 93% of the holes, and the next bands hold the rest.", "The permittivities are PBEsol's, with its gap widened by 0.94 eV, as much as HSE06 widens it between PBEsol's edges. 1/ε∞ − 1/ε₀, together with the polar phonons' energy, sets how strongly those of long wavelength scatter. At shorter wavelengths the scattering keeps more of PBEsol's own screening.", "The Seebeck coefficient and the power factor are from a model with these carriers alone, in which the conductivity is a power of the energy, fitted to the Boltzmann equation's solution. The power factor is the highest within the doping that the model covers, at about 5 × 10¹⁹ per cm³. The model leaves out scattering by dopants, screening by their carriers, and phonon drag. In our tests on 19 samples of seven crystals, within the doping that it covers, the model gave 0.3 to 1.4 times the measured Seebeck coefficients, and typically 0.8 times. It gave 1.2 to 6 times four measured power factors. With a third as many wavevectors the power factor is 18% higher.", "With PBEsol's own bands (conductivity mass 0.89 mₑ) and electronic permittivity (6.3), the mobility would be about the same. With a third as many wavevectors for the carriers, the mobility is 11% higher, so a finer mesh would probably lower it further."]}, "run_times": {"this_property": ["ABINIT, PBEsol search for band valleys with its ground state (8 atoms, bands with spin–orbit coupling): 21 min on 32 vCPUs (Intel Xeon).", "ABINIT, PBEsol DFPT electron–phonon coupling with its ground state and iterative Boltzmann mobilities (8 atoms, 3×3×3 q-mesh, k-meshes up to 28×28×28 near the band edge, bands with spin–orbit coupling): 2.5 h on 60 vCPUs (Intel Xeon)."]}}